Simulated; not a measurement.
{"formula": "Y2ZrSb3", "space_group": "I4/mmm", "property": "Mössbauer parameters", "of": {"nucleus": "121Sb"}, "method": {"name": "r²SCAN+rVV10", "program": "dft", "known_error": "In our tests its isomer shifts missed 16 measured ones by 0.5 mm/s on average, and its quadrupole couplings missed 83 measured ones of various elements, three of them Sb's, by 10% in the median."}, "notes": ["The parameters are for atoms at rest. Velocities are for the γ ray of 37.13 keV. The coupling is eQVzz, for the ground level's tabulated quadrupole moment Q of −543 mb (Stone, IAEA, INDC(NDS)-0833, 2021). A site's number counts its element's sites in the structure's order.", "The isomer shift is against InSb, from the density at the nucleus by a straight line that is fitted to the measured shifts of 16 sites. In our tests that line put InSb itself at +0.47 mm/s, and not at zero. How well it ranks similar crystals hasn't been tested.", "Spin–orbit coupling is left out, which can move the gradients at and beside Sb. In our tests it moved some heavy elements' by next to nothing, and Bi's in Bi₂Se₃ by over half."], "values": {"sites": {"Sb1": {"isomer_shift_mm_per_s": 1.51, "quadrupole_coupling_mm_per_s": 3.48, "Vzz_1e21_V_per_m2": -7.94, "asymmetry": 0, "Vzz_axis": "along c (towards a neighbouring Y)"}, "Sb2": {"isomer_shift_mm_per_s": 1.53, "quadrupole_coupling_mm_per_s": -1.29, "Vzz_1e21_V_per_m2": 2.94, "asymmetry": 0, "Vzz_axis": "along c (along its bonds to Y and Zr)"}}, "mean_isomer_shift_mm_per_s": 1.52}, "structure": {"cell": {"a": 4.281, "c": 18.114}, "sites": [["Y", "4e", 0, 0, 0.3323], ["Zr", "2a", 0, 0, 0], ["Sb", "2b", 0, 0, 0.5], ["Sb", "4e", 0, 0, 0.1621]], "relaxed_in": "r²SCAN+rVV10", "starting_structure": "a calculated one from the Alexandria database"}, "ground_state": {"method": "r²SCAN+rVV10", "program": "dft", "energy_above_hull_meV_per_atom": 67, "magnetic_order": "none"}, "notes_on_the_results": {"notes": ["By Löwdin's projections, Sb1's valence shell holds 1.55 s and 3.89 p electrons, of which the p orbital along the axis of Vzz holds 1.32 electrons, and the two across it 1.28 each on average; Sb2's valence shell holds 1.51 s and 3.96 p electrons, of which the p orbital along the axis of Vzz holds 1.31 electrons, and the two across it 1.33 each on average. These counts move charge from anions to cations, so they compare only between sites with like neighbours, and to about 0.03 electron. In our tests an imbalance of under 0.2 electron followed the gradient poorly. In a few test crystals an s electron was worth about −19 mm/s of shift, and a p electron +1."]}, "run_times": {"this_property": ["r²SCAN+rVV10 single point with electric field gradients (6 atoms, 2,352 k-points): 30 s on 16 vCPUs (Intel Xeon).", "r²SCAN+rVV10 single point with electric field gradients (6 atoms, 1,125 k-points): 19 s on 4 vCPUs (Intel Xeon).", "r²SCAN+rVV10 single point (6 atoms, 512 k-points): 25 s on 4 vCPUs (Intel Xeon).", "Together these used 11 vCPU-minutes."]}}